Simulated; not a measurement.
{"formula": "K2LaBr5", "space_group": "Pnma", "property": "electric field gradients and quadrupole couplings", "method": {"name": "r²SCAN+rVV10", "program": "dft", "known_error": "In our tests on 74 crystals, 83 quadrupole couplings of various elements lay typically 10% from the measured ones, and within 25% four times in five, though small ones can be far off."}, "notes": ["The gradients are for atoms at rest. Vzz is the tensor's principal value of largest size. A coupling is the size of eQVzz/h, for the isotope's tabulated quadrupole moment Q (Stone, IAEA, INDC(NDS)-0833, 2021). A site's number counts its element's sites in the structure's order.", "The remaining notes are on the crystal's structure and ground state.", "The gap of a halide in r²SCAN+rVV10 is typically 25 to 35% too narrow, by our tests."], "caution": "Some of these results are doubtful; see the notes after them.", "values": {"sites": {"K": {"Vzz_1e21_V_per_m2": 0.75, "asymmetry": 0.9, "isotope": "39K", "quadrupole_coupling_size_MHz": 1.1, "highest_NQR_line_MHz": 0.62}, "La": {"Vzz_1e21_V_per_m2": -5.28, "asymmetry": 0.92, "isotope": "139La", "quadrupole_coupling_size_MHz": 26.3, "highest_NQR_line_MHz": 5.13}, "Br1": {"Vzz_1e21_V_per_m2": 6.61, "asymmetry": 0.21, "Vzz_axis": "along c (towards a neighbouring La)", "isotope": "79Br", "quadrupole_coupling_size_MHz": 49.4, "highest_NQR_line_MHz": 24.9}, "Br2": {"Vzz_1e21_V_per_m2": 4.89, "asymmetry": 0.27, "Vzz_axis": "towards a neighbouring La", "isotope": "79Br", "quadrupole_coupling_size_MHz": 36.5, "highest_NQR_line_MHz": 18.5}, "Br3": {"Vzz_1e21_V_per_m2": -6.81, "asymmetry": 0.87, "Vzz_axis": "at 86° to its shortest bond (to La)", "isotope": "79Br", "quadrupole_coupling_size_MHz": 50.8, "highest_NQR_line_MHz": 28.4}, "Br4": {"Vzz_1e21_V_per_m2": -6.19, "asymmetry": 0.8, "Vzz_axis": "at 84° to its shortest bond (to La)", "isotope": "79Br", "quadrupole_coupling_size_MHz": 46.2, "highest_NQR_line_MHz": 25.5}}}, "structure": {"cell": {"a": 13.189, "b": 9.238, "c": 8.367}, "sites": [["K", "8d", 0.1721, 0.0058, 0.0548], ["La", "4c", 0.0078, 0.25, 0.5814], ["Br", "4c", 0.0045, 0.25, 0.9403], ["Br", "4c", 0.186, 0.25, 0.3655], ["Br", "4c", 0.2871, 0.25, 0.8312], ["Br", "8d", 0.0804, 0.5465, 0.672]], "relaxed_in": "r²SCAN+rVV10", "starting_structure": "a calculated one from the Materials Project"}, "ground_state": {"method": "r²SCAN+rVV10", "program": "dft", "energy_above_hull_meV_per_atom": 0, "magnetic_order": "none"}, "notes_on_the_results": {"notes": ["By Löwdin's projections, Br1's p orbital along the axis of Vzz holds 1.80 electrons, and the two across it 1.90 each on average; Br3's p orbital along the axis of Vzz holds 1.91 electrons, and the two across it 1.84 each on average; Br4's p orbital along the axis of Vzz holds 1.88 electrons, and the two across it 1.79 each on average. These counts move charge from anions to cations, so they compare only between sites with like neighbours, and to about 0.03 electron. In our tests an imbalance of under 0.2 electron followed the gradient poorly.", "Where the asymmetry is near 1, Vzz's sign and axis say little."]}, "run_times": {"this_property": ["r²SCAN+rVV10 single point with electric field gradients (32 atoms, 36 k-points): 29 s on 16 vCPUs (Intel Xeon).", "r²SCAN+rVV10 single point (32 atoms, 36 k-points): 53 s on 16 vCPUs (Intel Xeon).", "Together these used 22 vCPU-minutes."]}}